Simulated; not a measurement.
{"formula": "RhPdPtSn", "space_group": "Pmmm", "property": "optical response and colour of a metal", "method": {"name": "r²SCAN", "program": "dft", "known_error": "In our tests on 21 metals, its reflectance near 633 nm missed the measured one by 4 percentage points in the median, but by 19 to 28 in copper, TiN and AuAl₂, and in an earlier test by 38 in VN."}, "notes": ["The spectrum is that of independent particles, without local fields or spin–orbit coupling. The free electrons' damping isn't calculated, but taken as 0.1 eV. The transitions between bands are smeared by 0.1 eV, and their lifetimes, which would smooth peaks and dips, are left out.", "A reflectance is a flat surface's at normal incidence, and the colour is that of its mirror reflection in daylight. They and ε are means over polarisations. The film is free-standing and has that mean ε, and the sunlight is AM1.5G. The sphere is far smaller than the wavelength, and a value for a range is a mean over photon energy.", "The lowest plasmon is taken as the first energy at which ε₁ rises through zero with an ε₂ under 2, or under 5 if that zero is sharp. The strongest peak of energy loss can lie far higher. Over 8 eV ε₁ often grazes zero, so the plasmon can be many eV wide, and another zero could have counted. Its energy hasn't been tested against measurement."], "values": {"unscreened_plasma_energy_of_free_electrons_eV": 3.94, "least_unscreened_plasma_energy_over_polarisations_eV": 3.72, "polarisation_of_plasmon_and_onset": "none, as they are those of the mean ε", "lowest_plasmon_eV": 21.93, "interband_onset_eV": null, "reflectance_percent": {"450 nm": 57, "550 nm": 60, "633 nm": 62, "650 nm": 62}, "permittivity_at_633_nm": {"ε1": -3.1, "ε2": 29}, "interband_ε2": {"0.5 eV": 22, "0.75 eV": 32, "1 eV": 43, "1.25 eV": 50, "1.5 eV": 44, "2 eV": 28, "3 eV": 19, "5 eV": 7.0}, "plasmonic_quality_−ε1/ε2_at_633_nm": 0.11, "colour_CIELAB": {"L*": 82, "a*": 0, "b*": 2, "C*": 2}, "sunlight_absorbed_by_an_opaque_piece_percent": 38, "daylight_through_a_10_nm_film_percent": 17, "width_of_hyperbolic_range_eV": 0.0, "absorption_of_a_small_sphere_in_water_um2_per_um3": {"400 to 700 nm": 12, "700 to 1350 nm": 3.0}, "mean_interband_ε2_from_800_to_2500_nm": 40}, "structure": {"cell": {"a": 3.915, "b": 3.967, "c": 4.063}, "sites": [["Rh", "1a", 0, 0, 0], ["Pd", "1d", 0.5, 0, 0.5], ["Pt", "1g", 0, 0.5, 0.5], ["Sn", "1f", 0.5, 0.5, 0]], "relaxed_in": "r²SCAN", "starting_structure": "a calculated one from the Alexandria database"}, "ground_state": {"method": "r²SCAN", "program": "dft", "energy_above_hull_meV_per_atom": 39, "magnetic_order": "none"}, "notes_on_the_results": {"notes": ["The free electrons' plasma energy is 3.94 eV (4.0 along a, 4.1 along b and 3.7 along c). The mean ε₁ first rises through zero at 0.56 eV, but with an ε₂ of 32 that is too damped to count as a plasmon. The lowest zero that is sharp, or has little loss, is the plasmon at 21.93 eV.", "Up to 8 eV, the mean ε₂ of the transitions between bands has a local peak of 50 at 1.3 eV. It is already over 1 at 0.3 eV, the lowest energy that is looked at, so no onset is given. A clear window, in which it stays under 1 just above the plasmon, is looked for only where the plasmon lies under 5 eV.", "At 633 nm, by axis, ε is −9.2 + 29i along a, −5.5 + 29i along b and 5.4 + 28i along c. Depending on the polarisation, it reflects 66% along a, 63% along b and 57% along c, a contrast of 9 points.", "The absorption of a small sphere of it in water has no strong, clear peak between 0.5 and 5 eV, but rises to 64 μm² per μm³ by 5 eV. The sphere's plasmon needs ε₁ near −3.5 and a small ε₂.", "From 1.39 eV to 2.88 eV, ε₁ is negative for one polarisation and positive for another, and that is the widest of several such stretches. But to count as hyperbolic it has to be larger in size than ε₂ in both, and no such range is 0.05 eV wide. Within that stretch it comes nearest at 1.64 eV, where ε is −12 + 42i along a, −5.3 + 39i along b and 9.0 + 32i along c."]}, "run_times": {"this_property": ["r²SCAN single point with independent-particle optics (4 atoms, 896 k-points, 448-point k-mesh for the optics, 69 bands, k·p interpolation between the k-points): 59 s on 4 vCPUs (AMD EPYC)."]}}